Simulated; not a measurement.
{"formula": "CaYNi4Si4", "space_group": "P4/mmm", "property": "orbital make-up of the electronic states", "method": {"name": "r²SCAN, with Löwdin's projections of the states", "program": "our DFT code", "known_error": "In our tests on 61 crystals, our DFT code and VASP agreed within 0.05 eV on a centre and 1 point on a share nine times in ten, but another choice of orbitals often changes a share by 10 to 60% of itself, and typically moves a centre by 0.1 eV, or by 0.3 for an early metal's d and 0.7 for a metal's p."}, "notes": ["Our DFT code projects the states on free atoms' orbitals, made orthogonal by Löwdin's method, and our own script averages over energy, so counts and shares are approximate.", "A shell's centre is the mean energy of the middle 80% of its filled states, over all its element's atoms, and its marks are the means around their 10% and 90% points. Its count includes its share of the bonds, so a formally empty shell has one too.", "Energies are from the Fermi level, and states are counted down to −12 eV, or −17 for Y 4d and Si 3p. A shell may have gaps between its marks, so its centre is a mean and needn't be a level. Weight in a distant band can pull a mark far out, and the centre too.", "Densities of states are of both spins, and are converged to about 5%, except beside narrow peaks and in dips. Those at the Fermi level are averaged over about 0.1 eV, so beside a steep edge they take in its tail.", "The rest of the states lies in shells that aren't named, such as most elements' outer s, or in no orbital, as between the atoms. Most metals' empty p shells aren't projected on, so their neighbours' counts and shares take in part of that weight.", "The empty d shell of Ca is projected on for the shares, and not for the counts.", "The d shells of Ca and Y are wide enough to take in part of the neighbours' states, so their weight in the filled states and at the Fermi level can be too high."], "values": {"filled_shells": {"Y 4d": {"electrons_per_atom": 2.3, "centre_eV": -2.88, "lower_mark_eV": -8.3, "upper_mark_eV": -0.3}, "Ni 3d": {"electrons_per_atom": 8.9, "centre_eV": -2.37, "lower_mark_eV": -3.8, "upper_mark_eV": -0.9}, "Si 3p": {"electrons_per_atom": 3.2, "centre_eV": -3.55, "lower_mark_eV": -6.3, "upper_mark_eV": -0.9}}, "states_at_the_fermi_level_per_eV_per_atom": 0.53, "mean_states_per_eV_per_atom_in_ranges_from_the_fermi_level": {"−1.5 to 0 eV": 0.63, "−0.3 to 0 eV": 0.65, "0 to 0.3 eV": 0.52, "0 to 1.5 eV": 0.36}, "shares_at_the_fermi_level_percent": {"Ni 3d": 47, "Si 3p": 24, "Y 4d": 12, "Ca 3d": 7, "the rest": 9}, "states_at_the_fermi_level_per_eV_per_atom_of_its_element": {"Ca 3d": 0.39, "Y 4d": 0.65, "Ni 3d": 0.62, "Si 3p": 0.32}}, "structure": {"cell": {"a": 3.952, "c": 9.564}, "sites": [["Ca", "1a", 0, 0, 0], ["Y", "1d", 0.5, 0.5, 0.5], ["Ni", "4i", 0, 0.5, 0.2518], ["Si", "2g", 0, 0, 0.373], ["Si", "2h", 0.5, 0.5, 0.1317]], "relaxed_in": "r²SCAN", "starting_structure": "a calculated one, made by putting other elements into a structure from the Materials Project or the Crystallography Open Database and relaxing it with the learned potential PET-OMat"}, "ground_state": {"method": "r²SCAN", "program": "our DFT code", "energy_above_hull_meV_per_atom": 2, "magnetic_order": "none"}, "notes_on_the_results": {"notes": ["Within 1.5 eV of the Fermi level the density of states, per eV and atom and averaged over about 0.1 eV, is highest (0.87) at −0.50 eV. It stays above half of that from −0.83 to +0.42 eV. Within 1.5 eV of the Fermi level it is lowest (0.22) at the upper end of that range."]}, "run_times": {"this_property": ["Our DFT code, r²SCAN single point with density of states, 2 runs (10 atoms, 324 k-points, 2,023-point k-mesh for the density of states): 12 to 15 s each on 16 vCPUs (AMD EPYC).", "Of these, the runs added for the analysis of the shells (methods run: r²SCAN) used 3.2 vCPU-minutes.", "Of these, the runs added for the analysis of the Fermi level (methods run: r²SCAN) used 4.0 vCPU-minutes.", "A calculation may also rest on runs that weren't added for it."]}}